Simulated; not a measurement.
{"formula": "Ti2Ta2NbB6", "space_group": "Cmmm", "property": "relaxed structure and formation energy", "method": {"name": "r²SCAN", "program": "dft", "known_error": "On alloys and other crystals with few anions or none in our tests, it missed measured formation enthalpies by 0.05 eV per atom and volumes by 1.5% on average. Its competing phases and elements may have used any of our builds. Put on one zero, their energies agreed within 0.13 meV per atom in nine of ten, but about one magnetic run in fifty ended in another state."}, "notes": ["A learned potential took the relaxation's first steps, and DFT finished it. No distortion of lower symmetry was looked for, except any that an order of spins or orbitals brings, so the crystal may be unstable against one.", "The values with spin–orbit coupling rest on a further run, with no atom moved. All the others leave it out.", "The hull is built from a list of measured and predicted phases of these elements, in the same method. Most of those were relaxed by a learned potential and then loosely by DFT, which in a few left the potential's cell as it was.", "In our tests the cohesive energies of 22 transition metals missed by 0.4 eV per atom on average, and a compound carries its elements' errors in proportion.", "The states at the Fermi level are averaged over about 0.1 eV.", "A label such as B1 counts that element's sites, in the structure's order.", "The formation energy is relative to ω-Ti (lower in r²SCAN than its usual form), bcc Ta, bcc Nb and α-rhombohedral B.", "Our list of phases has no other structure of this formula, so none was compared."], "values": {"formation_energy_eV_per_atom": -0.937, "energy_above_hull_meV_per_atom": 18, "cohesive_energy_eV_per_atom": 7.2, "band_gap_eV": 0.0, "states_at_fermi_level_per_eV_per_atom": 0.18, "unenhanced_sommerfeld_coefficient_mJ_per_K2_per_mol_of_atoms": 0.43, "density_g_per_cm3": 8.95, "volume_Å3_per_atom": 10.38, "magnetic_order": "none", "formation_energy_with_spin_orbit_eV_per_atom": -0.938, "band_gap_with_spin_orbit_eV": 0.0, "states_at_fermi_level_with_spin_orbit_per_eV_per_atom": 0.19, "dimensions_of_bonding": 3, "is_polar": false, "nearest_neighbours_Å": {"B–B": 1.81, "Ti–B": 2.32, "Ta–B": 2.38, "Nb–B": 2.43}, "neighbours": {"Ti": "7 B (2 at 2.32, 4 at 2.36 and 1 at 2.56 Å), 4 Ta at 2.88 Å, 2 Nb at 2.99 Å and 4 Ti (2 at 3.10 and 2 at 3.28 Å)", "Ta": "7 B (4 at 2.38, 2 at 2.43 and 1 at 2.49 Å), 4 Ti at 2.88 Å and 6 Ta (2 at 2.99, 2 at 3.10 and 2 at 3.28 Å)", "Nb": "12 B (8 at 2.43 and 4 at 2.47 Å), 4 Ti at 2.99 Å and 4 Nb (2 at 3.10 and 2 at 3.28 Å)", "B1": "2 B at 1.85 Å (113° apart), 6 Ta (4 at 2.38 and 2 at 2.43 Å) and 1 Ti at 2.56 Å", "B2": "2 B at 1.81 Å (117° apart), 4 Ti at 2.36 Å, 2 Nb at 2.47 Å and 1 Ta at 2.49 Å", "B3": "3 B (2 at 1.81 and 1 at 1.82 Å), 2 Ti at 2.32 Å and 4 Nb at 2.43 Å"}, "lowest_mixture_of_other_formulas": [{"formula": "TiTa3B4", "space_group": "Pmm2", "share_of_atoms": 0.485, "formation_energy_eV_per_atom": -0.907, "structure_is_from": "the Materials Project"}, {"formula": "TiB2", "space_group": "P6/mmm", "share_of_atoms": 0.273, "formation_energy_eV_per_atom": -1.115, "structure_is_from": "the Materials Project"}, {"formula": "TiNb3B4", "space_group": "Pmm2", "share_of_atoms": 0.242, "formation_energy_eV_per_atom": -0.872, "structure_is_by_analogy": true}], "energy_above_that_mixture_meV_per_atom": 18}, "structure": {"cell": {"a": 3.095, "b": 22.518, "c": 3.276}, "sites": [["Ti", "4i", 0, 0.3863, 0], ["Ta", "4j", 0, 0.1931, 0.5], ["Nb", "2a", 0, 0, 0], ["B", "4i", 0, 0.2727, 0], ["B", "4j", 0, 0.0824, 0.5], ["B", "4j", 0, 0.4595, 0.5]], "relaxed_in": "r²SCAN", "before_relaxation": {"source": "a calculated one from the Open Quantum Materials Database", "space_group": "Cmmm", "cell": {"a": 3.104, "b": 22.57, "c": 3.286}, "sites": [["Ti", "4i", 0, 0.3862, 0], ["Ta", "4j", 0, 0.1929, 0.5], ["Nb", "2a", 0, 0, 0], ["B", "4i", 0, 0.2726, 0], ["B", "4j", 0, 0.0825, 0.5], ["B", "4j", 0, 0.4593, 0.5]]}}, "notes_on_the_results": {"notes": ["No lower state came from starting with parallel spins."]}, "run_times": {"relaxation_and_ground_state": ["The learned potential PET-MAD, first guess at the structure, which DFT may not use (11 atoms): 12 s on 4 vCPUs (AMD EPYC).", "r²SCAN single point, 2 runs (11 atoms): 9 s (100 k-points, spin-polarised) and 12 s (432 k-points, light settings) on 4 vCPUs (AMD EPYC).", "r²SCAN single point, 3 runs (11 atoms): from 6 s (432 k-points, spin-polarised, light settings) to 9 s (960 k-points) on 16 vCPUs (AMD EPYC), summing to 24 s.", "r²SCAN relaxation, 2 runs (11 atoms): 9 s (495 k-points, 7 steps) and 14 s (960 k-points, 3 steps) on 16 vCPUs (AMD EPYC).", "r²SCAN single point with band energies (11 atoms, 560 k-points, bands at 429 k-points): 12 s on 16 vCPUs (AMD EPYC).", "r²SCAN single point with density of states (11 atoms, 200 k-points, 1,600-point k-mesh for the density of states): 10 s on 16 vCPUs (AMD EPYC).", "r²SCAN+SOC single point with density of states (11 atoms, 200 k-points, 1,600-point k-mesh for the density of states): 27 s on 16 vCPUs (AMD EPYC).", "Together these used 28 vCPU-minutes."]}}